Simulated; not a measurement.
{"formula": "Eu9MgB20O41S2", "space_group": "P6_3/m", "property": "the elastic constants, and the bulk, shear and Young's moduli", "method": {"name": "small strains, starting from the crystal as relaxed in PBEsol", "program": "our DFT code", "run_in": "PBEsol", "as_run": ["Our DFT code strained the relaxed crystal, in PBEsol."], "in_general": "The cell is strained slightly along each independent direction, its atoms are relaxed, and the elastic constants are read from the stresses, in the ground state's own method and magnetic order. The moduli are Hill's means for a dense polycrystal at 0 K. They say how a perfect crystal gives at first, and nothing of when it yields or breaks. Our DFT code, VASP or ABINIT gives the forces and stresses, and our own scripts fit the constants to them. Outside our DFT code they also relax the atoms, and they correct VASP's stress for its cutoff.", "caveats": ["The ground state's runs didn't search the filling of the open d or f shell, so a state of lower energy, perhaps with a gap, may have been missed."]}, "notes": ["Our DFT code strained the relaxed crystal, in PBEsol."], "structure": {"cell": {"a": 8.24, "c": 24.954}, "sites": [["Eu", "6h", 0.0831, 0.3156, 0.25], ["Eu", "12i", 0.1078, 0.7675, 0.6017], ["Mg", "2b", 0, 0, 0], ["B", "4f", "1/3", "2/3", 0.5285], ["B", "12i", 0.1363, 0.5, 0.7], ["B", "12i", 0.1342, 0.7278, 0.0396], ["B", "12i", 0.1451, 0.6289, 0.1347], ["O", "4f", "1/3", "2/3", 0.5862], ["O", "6h", 0.4165, 0.3902, 0.25], ["O", "12i", 0.0276, 0.3957, 0.6548], ["O", "12i", 0.0787, 0.8535, 0.0537], ["O", "12i", 0.1174, 0.5935, 0.0758], ["O", "12i", 0.1776, 0.6956, 0.6968], ["O", "12i", 0.1845, 0.4808, 0.1529], ["O", "12i", 0.201, 0.7298, 0.5113], ["S", "4e", 0, 0, 0.1829]], "relaxed_in": "PBEsol", "starting_structure": "a measured one from the Crystallography Open Database"}, "values": {"bulk_modulus_in_GPa": null, "shear_modulus_in_GPa": null, "Young's_modulus_in_GPa": null}, "notes_on_the_results": {"notes": ["Stiffness: no result. A strained cell's electrons did not reach self-consistency."]}, "run_times": {"this_calculation": ["Our DFT code, PBEsol relaxation in a fixed cell for the elastic constants, 2 runs (146 atoms, 50 k-points, spin-polarised): 82 min (10 steps) and 85 min (9 steps) on 16 vCPUs (AMD EPYC).", "Our DFT code, PBEsol relaxation in a fixed cell for the elastic constants, with its SCF unconverged, 7 runs (146 atoms, 50 k-points, spin-polarised): 37 min to 1.8 h each on 32 vCPUs, summing to 8.3 h.", "Together these used 311 vCPU-hours."]}}